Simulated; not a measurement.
{"formula": "Pt", "space_group": "Fm-3m", "property": "dilute substitutional solute", "of": {"solute": "V"}, "method": {"name": "r²SCAN supercell, relaxed in a fixed cell and corrected for its strain", "program": "dft", "known_error": "In pure non-magnetic metals, plain r²SCAN missed 22 measured heats of solution by 0.13 eV on average and up to 0.5, 32 changes of volume by 0.6 Å³ and up to 3.8, with transition metals' the worst, and 18 bindings with a vacancy by 0.07 eV and up to 0.2, and all three heats at saturation were 0.3 to 0.7 eV too high."}, "notes": ["One atom of V took the place of one of Pt in a supercell of 48 atoms that repeats every 9.7 Å, and the atoms were relaxed in the fixed cell.", "No site between the atoms was calculated. Each relaxation kept its starting symmetry, so a lower form with less would have been missed. Zero-point motion and the entropy of vibrations are left out.", "The values leave out spin–orbit coupling."], "caution": "The crystal's structure or ground state is in some doubt; see the notes after the results.", "values": {"replaces": "Pt", "heat_of_solution_from_its_element_eV": -2.55, "heat_of_solution_at_saturation_eV": 0.09, "change_of_volume_Å3_per_solute_atom": -2.6}, "structure": {"cell": {"a": 3.94}, "sites": [["Pt", "4a", 0, 0, 0]], "relaxed_in": "r²SCAN", "starting_structure": "a measured one from the Crystallography Open Database"}, "ground_state": {"method": "r²SCAN", "program": "dft", "energy_above_hull_meV_per_atom": 0, "magnetic_order": "none"}, "notes_on_the_results": {"notes": ["Its heat of solution is −2.55 eV, counted from bcc V (space group Im-3m), so dissolving it gives off heat. At saturation the heat is 0.09 eV, with a chemical potential, counted from the element at 0 K, of −2.65 eV for V, in equilibrium with solid VPt₈ from the Materials Project. The higher that is, the less dissolves.", "Relaxing moves the nearest atoms: 12 Pt by 0.06 Å inwards on average. By the cell's stress and the host's bulk modulus, each atom of V would shrink the crystal by 2.6 Å³, or 17% of a mean atom's volume. The V has next to no moment.", "The remaining notes are on the crystal's structure and ground state.", "Learned potentials relaxed some other structures of this formula and put them higher, and DFT didn't calculate them, so one may still be lower."]}, "run_times": {"this_property": ["Choice of a supercell: 4 s on 16 vCPUs (AMD EPYC).", "r²SCAN single point, 3 runs (1 atom, 10,080 k-points): 39 to 46 s each on 4 vCPUs (AMD EPYC), summing to 2.1 min.", "r²SCAN single point, 2 runs (48 atoms): 1.7 min (3×3×3 k-mesh, spin-polarised) and 2.5 min (210 k-points) on 16 vCPUs (AMD EPYC).", "r²SCAN relaxation in a fixed cell, 3 runs (48 atoms, 3×3×3 k-mesh, 4 steps): from 43 s to 2.2 min (spin-polarised) on 16 vCPUs (AMD EPYC), summing to 3.7 min.", "Together these used 2.2 vCPU-hours.", "Its runs, timed or not, include those on the perfect crystal, but not any shared ones behind its elements' energies and its competing phases."]}}